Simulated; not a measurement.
{"formula": "LaAs3O9", "space_group": "Cmcm", "property": "refractive index and optical absorption", "method": {"name": "r²SCAN by independent particles, moved to HSE06's gap, without excitons, local fields, phonons or spin–orbit coupling", "program": "dft", "known_error": "In our tests on 54 crystals with direct gaps over 1.2 eV, it missed the refractive index measured below the gap by 3% on average, while Abbe numbers were about a quarter too high, and absorption near the edge was often only half the measured."}, "notes": ["r²SCAN misplaces the f levels of La, so the transitions from or to them are unreliable.", "The onsets share the error of HSE06's gap. In our tests on 150 semiconductors to which it gave 1 to 4 eV, HSE06 missed the measured gap by 0.3 eV on average, and was up to about 1 eV too narrow in ionic ones.", "The remaining notes are on the crystal's structure and ground state.", "The gap in r²SCAN is typically 20 to 30% too narrow, by our tests."], "values": {"refractive_index_at_long_wavelengths": 1.99, "electronic_permittivity": 3.98, "refractive_index_at_589_nm": 2.04, "refractive_index_at_589_nm_by_polarisation": {"along a": 2.0, "along b": 2.05, "along c": 2.06}, "birefringence_at_long_wavelengths": 0.069, "birefringence_at_589_nm": 0.065, "abbe_number": 32, "onset_of_direct_absorption_at_1_per_μm_eV": 3.77, "onset_above_band_gap_eV": 0.82, "onset_of_direct_absorption_at_10_per_μm_eV": 4.78, "direct_absorption_at_589_nm_per_μm": 0, "efficiency_of_an_ideal_solar_cell_0.5_μm_thick_by_direct_absorption_percent": 0.7}, "structure": {"cell": {"a": 6.098, "b": 8.327, "c": 11.344}, "sites": [["La", "4c", 0, 0.2527, 0.25], ["As", "4a", 0, 0, 0], ["As", "8f", 0, 0.3845, 0.59], ["O", "4c", 0, 0.566, 0.25], ["O", "8f", 0, 0.1744, 0.6108], ["O", "8f", 0, 0.3956, 0.0694], ["O", "16h", 0.1968, 0.1021, 0.0953]], "relaxed_in": "r²SCAN", "starting_structure": "a guess, made by putting other elements into another crystal's structure, and relaxing or resizing it with learned potentials"}, "ground_state": {"method": "r²SCAN", "program": "dft", "energy_above_hull_meV_per_atom": 89, "magnetic_order": "none"}, "notes_on_the_results": {"notes": ["Every transition is moved up by 1.16 eV, which makes the least direct gap 2.95 eV, as in HSE06. That is also its band gap.", "The transition across r²SCAN's least direct gap, at Γ, is forbidden or nearly so: its Kane energy 2|p|²/m is under 0.01 eV. The first transition at that point whose mean Kane energy is 1 eV or more lies 1.09 eV higher.", "Direct absorption that is under 1 per μm, but can still matter in a thick piece, begins at the least direct gap of 2.95 eV.", "Some polarisation reaches 1 per μm at 3.71 eV, and at 4.02 eV all of them do, a spread of 0.31 eV. By axis, it is first reached at 3.71 eV along a, 4.02 eV along b and 4.01 eV along c.", "Sunlight (AM1.5G) offers 2.1 mA/cm² above the band gap of 2.95 eV, of which a film 500 nm thick on a mirror, with no reflection at its front, absorbs 0.3. With only the radiative loss of a perfect absorber with that gap, a film's efficiency would be 0.7%.", "The remaining notes are on the crystal's structure and ground state.", "Another structure of this formula, one built by analogy with a form of LaP₃O₉, in space group C222_1, lies 58 meV per atom below the crystal."]}, "run_times": {"this_property": ["HSE06 single point with band energies (26 atoms, 30 k-points, bands at 1 k-point): 32 s on 16 vCPUs (Intel Xeon).", "r²SCAN single point with independent-particle optics (26 atoms, 64 k-points, 32-point k-mesh for the optics, 202 bands, k·p interpolation between the k-points): 95 s on 4 vCPUs (Intel Xeon).", "r²SCAN single point with independent-particle optics (26 atoms, 64 k-points, 1 k-point for the optics, 59 empty bands): 32 s on 4 vCPUs (Intel Xeon).", "Together these used 17 vCPU-minutes."]}}